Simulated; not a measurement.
{"material": "HfO2 with Ba on 3.12% of the cation sites and compensating vacancies on 1.56% of the O sites, as a (111) film at -3% biaxial strain", "wanted": "its permittivity, stiffness and piezoelectric constants", "series": ["Fluorite oxides with 1 Ba on cation sites and 1 anion vacancy, in a cell of 32 formula units, as a (111) film at -3% strain: the host changes", "HfO2 with 1 X on cation sites and 1 anion vacancy, in a cell of 32 formula units, as a (111) film at -3% strain: the element X changes", "HfO2 with 1 Ba on cation sites and 1 anion vacancy, in a cell of 32 formula units, as a (111) film: the strain changes"], "method": "Plane-wave PAW DFT in our DFT code, at 0 K, in a neutral periodic cell of 32 formula units, Hf31BaO63, with a smooth cutoff centred at 570 eV (510 in HSE06). Structures were searched with the learned potential PET-MAD, and relaxed on the forces of r²SCAN+rVV10. The cations are in one fixed quasi-random arrangement. Vacancies and guest anions are on the lowest sites that a search of each stress-free phase found. The search for the tetragonal phase leans against forms in which Hf and Zr lose their eighth bond, so such a form can lie lower. The film is a bulk cell with no surfaces, whose plane is held at this strain from the same composition's stress-free polar phase (positive is tensile). It can stretch and shear out of that plane. The other phases are clamped to that plane, each in the lowest of the orientations that fit it best. One that wasn't found may last in an orientation that fits less well. Values in r²SCAN, PBEsol and LDA are each relaxed again in that functional, on its own lattice. Gaps are between the last filled and the first empty level on four k-points that include Γ, after a search for lower electronic states, and HSE06's are on the r²SCAN+rVV10 structures. Optical permittivities and Born charges are by perturbation theory, on k-points that our DFT code refines. The ions' harmonic response, the stiffness and the Berry phases are by finite differences on the k-point (¼, ¼, ¼).", "definitions": "Permittivities are relative and at fixed strain, stiffnesses are at fixed field, and piezoelectric constants are the proper ones. All are those of one domain, with no part from moving walls, hopping defects or a change of phase. Axes 1, 2 and 3 are x, y and z, which lie along or near each cell's a, b and c. In the polar phase a is the long axis, and c points along the polarisation as counted from the fluorite structure. The tetragonal phase has a cell like the fluorite's, and its fourfold axis is that of its largest shift, which is usually a. d33f is along the normal of the film, with the plane across it clamped. A mean is a third of the trace. Stiffnesses are the slopes of the stress in the strained state, and C13 is that of σ3. The effective polar frequency is that at which one vibration with all the Born charges' strength would give the ions' part of the permittivity. The shifts are means along axis 3, for a field or a strain along it, and linearity is tested only there. Coordinations are Hoppe's effective ones.", "known_errors": ["Mean errors of r²SCAN+rVV10 against measurements at room temperature, with marks that were set beforehand: monoclinic and polar fluorites' static permittivity, 17% on 4 values (mark 25%); bulk yttria-stabilised zirconia's static permittivity, 21% on 4 values (mark 20%) and 44% on 1 change with doping, which misses; doped tetragonal and cubic films' static permittivity, 41% on 6 values (mark 25%), which misses; yttria-stabilised zirconia's optical permittivity, 9% on 1 value (mark 10%).", "For HfO2 and its alloys alone, the sizes were off by these amounts: static permittivity −31 to +145% (8 values).", "For ZrO2 and its alloys alone, the sizes were off by these amounts: static permittivity −11 to +27% (6 values); optical permittivity +9% (1 value).", "Laboratories differ by up to about half on these permittivities. Stiffnesses, piezoelectric constants, strained films and uncompensated vacancies weren't checked against measurements.", "Against denser k-meshes, in one or two doped cells, the semilocal permittivities, stiffnesses and e33 moved by 0.2% at most, and the shears' e by under 2%, but the one k-point splits tetragonal HfO2's two equal principal values by up to 6%.", "In 16 polar cells VASP, along our DFT code's patterns of shifts, differed on average by 2.9% in the ions' part of ε33, 3.7% in e33 and 0.6% in C33.", "In 3 doped hafnias, the standard deviation between two or three quasi-random arrangements was 0 to 2% in the monoclinic phase's mean static permittivity, 1 to 5% in the polar one's, 18 to 39% in the tetragonal one's and 7 to 43% in e33.", "In 5 doped zirconias, the standard deviation between two or three quasi-random arrangements was 0 to 1% in the monoclinic phase's mean static permittivity, 1 to 10% in the polar one's, 2 to 7% in the tetragonal one's and 3 to 32% in e33."], "doubts": ["Some of these results are doubtful; see the notes after them."], "phases": {"polar orthorhombic (Pca2₁)": {"mean_static_permittivity": {"r²SCAN+rVV10": 20.2, "r²SCAN": 20.8, "PBEsol": 21.5, "LDA": 20.5}, "static_permittivity_normal_to_the_film": {"r²SCAN+rVV10": 22.2, "r²SCAN": 23.1, "PBEsol": 23.7, "LDA": 22.2}, "static_permittivity_11_22_33": {"r²SCAN+rVV10": [17.9, 20.2, 22.5], "r²SCAN": [18.4, 21.1, 22.9], "PBEsol": [19.0, 22.0, 23.6], "LDA": [18.1, 20.9, 22.5]}, "mean_optical_permittivity": {"r²SCAN+rVV10": 4.75, "r²SCAN": 4.72, "PBEsol": 5.15, "LDA": 5.18}, "e33_C_per_m2": {"r²SCAN+rVV10": -2.32, "r²SCAN": -2.03, "PBEsol": -2.26, "LDA": -2.58}, "e31_C_per_m2": {"r²SCAN+rVV10": -1.21, "r²SCAN": -1.36, "PBEsol": -1.21, "LDA": -1.07}, "e32_C_per_m2": {"r²SCAN+rVV10": -1.95, "r²SCAN": -1.93, "PBEsol": -1.94, "LDA": -1.93}, "e15_C_per_m2": {"r²SCAN+rVV10": -0.12, "r²SCAN": -0.16, "PBEsol": -0.12, "LDA": -0.07}, "e24_C_per_m2": {"r²SCAN+rVV10": 0.66, "r²SCAN": 0.68, "PBEsol": 0.7, "LDA": 0.7}, "d33f_pm_per_V": {"r²SCAN+rVV10": -3.77, "r²SCAN": -4.39, "PBEsol": -4.12, "LDA": -3.51}, "C11_C22_C33_GPa": {"r²SCAN+rVV10": [451, 395, 371], "r²SCAN": [435, 395, 383], "PBEsol": [427, 375, 355], "LDA": [459, 393, 356]}, "C23_C13_C12_GPa": {"r²SCAN+rVV10": [131, 143, 186], "r²SCAN": [131, 137, 174], "PBEsol": [126, 139, 177], "LDA": [132, 153, 198]}, "C44_C55_C66_GPa": {"r²SCAN+rVV10": [98, 105, 139], "r²SCAN": [96, 97, 134], "PBEsol": [90, 96, 129], "LDA": [96, 106, 139]}, "gap_eV": {"r²SCAN+rVV10": 4.4, "r²SCAN": 4.44, "PBEsol": 3.83, "LDA": 3.79, "HSE06": 5.49}, "lattice_constants_A": {"r²SCAN+rVV10": [5.184, 4.965, 5.014], "r²SCAN": [5.199, 4.98, 5.034], "PBEsol": [5.181, 4.968, 5.015], "LDA": [5.136, 4.926, 4.966]}, "what_explains_them_in_r²SCAN+rVV10": {"angles_deg": [87.8, 87.9, 87.9], "volume_per_cation_site_A3": 32.2, "density_g_per_cm3": 10.762, "by_element": {"Ba": {"coordination": 6.8, "bond_A": 2.563, "bader_charge_e": 1.51, "mean_born_charge_e": 2.89, "shift_against_O_pm_per_MV_per_cm": 0.32, "shift_against_O_pm_per_percent_of_strain": -1.08}, "Hf": {"coordination": 6.6, "bond_A": 2.107, "bader_charge_e": 2.72, "mean_born_charge_e": 5.19, "shift_against_O_pm_per_MV_per_cm": 0.74, "shift_against_O_pm_per_percent_of_strain": -1.47}, "O": {"coordination": 3.3, "bond_A": 2.107, "bader_charge_e": -1.36, "mean_born_charge_e": -2.6}}, "mean_stress_in_the_plane_GPa": -13.6, "anions'_mean_polar_shift_A": 0.313, "vacancies'_and_guest_anions'_sites": [{"what": "anion vacancy", "bonded_sites": ["Ba", "Hf", "Hf"], "nearest_dopant_A": 2.1}], "effective_polar_frequency_per_cm": 321, "ions'_part_of_the_permittivity_33": {"linear": 17.9, "between fields of ±1 MV/cm": 17.9}, "with_the_ions_clamped": {"e33_C_per_m2": 0.57, "C33_GPa": 472}, "ions'_part_of_e33_C_per_m2": {"linear": -2.88, "between strains of ±0.5%": -2.88}}}, "tetragonal (P4₂/nmc)": {"orientation": "It has its fourfold axis at about 55° to the film's normal.", "mean_static_permittivity": {"r²SCAN+rVV10": 25.1, "r²SCAN": 26.7, "PBEsol": 26.9, "LDA": 24.9}, "static_permittivity_normal_to_the_film": {"r²SCAN+rVV10": 29.1, "r²SCAN": 30.8, "PBEsol": 31.5, "LDA": 28.4}, "static_permittivity's_principal_values": {"r²SCAN+rVV10": [19.6, 26.1, 29.6], "r²SCAN": [20.0, 28.4, 31.6], "PBEsol": [20.9, 27.9, 32.0], "LDA": [20.2, 25.7, 28.8]}, "mean_optical_permittivity": {"r²SCAN+rVV10": 4.71, "r²SCAN": 4.68, "PBEsol": 5.11, "LDA": 5.14}, "gap_eV": {"r²SCAN+rVV10": 4.64, "r²SCAN": 4.66, "PBEsol": 4.09, "LDA": 4.03, "HSE06": 5.82}, "lattice_constants_A": {"r²SCAN+rVV10": [5.09, 5.057, 5.129], "r²SCAN": [5.105, 5.072, 5.154], "PBEsol": [5.089, 5.058, 5.127], "LDA": [5.043, 5.013, 5.071]}, "share_of_Hf_and_Zr_with_eight_bonds_of_those_that_vacancies_allow": {"r²SCAN+rVV10": 0.29, "r²SCAN": 0.26, "PBEsol": 0.29, "LDA": 0.29}, "what_explains_them_in_r²SCAN+rVV10": {"angles_deg": [85.6, 87.7, 88.0], "volume_per_cation_site_A3": 32.86, "density_g_per_cm3": 10.545, "by_element": {"Ba": {"coordination": 7.9, "bond_A": 2.588, "bader_charge_e": 1.53, "mean_born_charge_e": 2.84, "shift_against_O_pm_per_MV_per_cm": 0.42}, "Hf": {"coordination": 6.6, "bond_A": 2.12, "bader_charge_e": 2.72, "mean_born_charge_e": 5.2, "shift_against_O_pm_per_MV_per_cm": 0.63}, "O": {"coordination": 3.4, "bond_A": 2.125, "bader_charge_e": -1.36, "mean_born_charge_e": -2.6}}, "mean_stress_in_the_plane_GPa": -7.5, "anions'_mean_tetragonal_shift_along_a_b_c_A": [0.01, 0.07, 0.23], "vacancies'_and_guest_anions'_sites": [{"what": "anion vacancy", "bonded_sites": ["Ba", "Hf", "Hf", "Hf"], "nearest_dopant_A": 2.0}], "effective_polar_frequency_per_cm": 275, "ions'_part_of_the_permittivity_33": {"linear": 16.5, "between fields of ±1 MV/cm": 16.5}}}, "monoclinic (P2₁/c)": {"not_found": "It relaxed to a structure nearer to the tetragonal phase. It ended 0.38 Å rms from the pure tetragonal phase, with 3 atoms over 0.7 Å from its sites, and 43% of the way to the monoclinic phase."}}, "changes": {"from": "HfO2 with Ba on 3.12% of the cation sites and compensating vacancies on 1.56% of the O sites, as a (111) film at 0% biaxial strain", "the polar phase's static permittivity normal to the film": {"r²SCAN+rVV10": 0.8, "r²SCAN": 0.9, "PBEsol": 0.9, "LDA": 0.7, "methods_agree_on_the_sign": "yes"}, "the polar phase's e33, in C/m²": {"r²SCAN+rVV10": -0.88, "r²SCAN": -0.72, "PBEsol": -0.89, "LDA": -1.03, "methods_agree_on_the_sign": "yes"}, "the polar phase's d33 with its plane clamped, in pm/V": {"r²SCAN+rVV10": -1.5, "r²SCAN": -1.76, "PBEsol": -1.83, "LDA": -1.59, "methods_agree_on_the_sign": "yes"}, "the tetragonal phase's static permittivity normal to the film, with its fourfold axis at about 55° to the film's normal": {"r²SCAN+rVV10": 0.7, "r²SCAN": 0.7, "PBEsol": 0.7, "LDA": 0.2, "methods_agree_on_the_sign": "too close to tell", "note": "In at least one method the other case's tetragonal cell is far from its pure phase."}}, "r²SCAN+rVV10_structure_of_the_polar_phase": {"cell_A": [[10.365, 0.19, 0.187], [0.175, 9.927, 0.187], [0.175, 0.19, 10.024]], "fractional_positions": {"Ba": "0.0080 0.0418 0.0087", "Hf": "0.9799 0.9911 0.5030; 0.0130 0.7593 0.7568; 0.0132 0.7567 0.2512; 0.9855 0.4825 0.9984; 0.9826 0.4969 0.5008; 0.0150 0.2556 0.7366; 0.0132 0.2636 0.2744; 0.7657 0.9842 0.7455; 0.7636 0.9841 0.2478; 0.7372 0.7616 0.0030; 0.7321 0.7596 0.5012; 0.7668 0.4858 0.7505; 0.7637 0.4877 0.2466; 0.7263 0.2557 0.9988; 0.7265 0.2564 0.4975; 0.4806 0.9886 0.9994; 0.4807 0.9888 0.4998; 0.5176 0.7572 0.7529; 0.5163 0.7574 0.2525; 0.4892 0.4966 0.9973; 0.4843 0.4934 0.4974; 0.5184 0.2554 0.7477; 0.5145 0.2552 0.2495; 0.2631 0.9829 0.7520; 0.2637 0.9822 0.2534; 0.2310 0.7554 0.9990; 0.2282 0.7591 0.5025; 0.2651 0.4898 0.7448; 0.2646 0.4909 0.2464; 0.2538 0.2656 0.9899; 0.2366 0.2589 0.4950", "O": "0.8663 0.8504 0.8731; 0.8770 0.8439 0.6241; 0.8711 0.8528 0.3795; 0.8699 0.8344 0.1328; 0.9344 0.5773 0.8147; 0.8118 0.5857 0.5680; 0.9317 0.5813 0.3141; 0.8129 0.5757 0.0609; 0.8749 0.3360 0.8759; 0.8777 0.3516 0.6221; 0.8648 0.3547 0.3796; 0.8875 0.3348 0.1260; 0.9383 0.0769 0.7569; 0.8020 0.0769 0.5469; 0.9385 0.0817 0.2967; 0.7868 0.0820 0.0670; 0.6167 0.8943 0.8762; 0.6275 0.8949 0.6255; 0.6166 0.8923 0.3747; 0.6255 0.8952 0.1267; 0.6846 0.6583 0.8169; 0.5610 0.6615 0.5645; 0.6844 0.6571 0.3187; 0.5649 0.6605 0.0679; 0.6193 0.3941 0.8709; 0.6298 0.3952 0.6230; 0.6152 0.3929 0.3711; 0.6316 0.3927 0.1239; 0.6860 0.1596 0.8124; 0.5572 0.1596 0.5643; 0.6824 0.1606 0.3145; 0.5463 0.1655 0.0581; 0.3720 0.8504 0.8784; 0.3777 0.8492 0.6273; 0.3692 0.8486 0.3793; 0.3824 0.8509 0.1262; 0.4324 0.5866 0.8127; 0.3135 0.5856 0.5640; 0.4310 0.5832 0.3098; 0.3139 0.5811 0.0630; 0.3772 0.3572 0.8690; 0.3814 0.3494 0.6205; 0.3686 0.3524 0.3705; 0.3830 0.3533 0.1205; 0.4262 0.0887 0.8166; 0.3080 0.0842 0.5670; 0.4318 0.0825 0.3132; 0.2906 0.0807 0.0632; 0.1255 0.8834 0.8707; 0.1262 0.8970 0.6260; 0.1161 0.8954 0.3779; 0.1412 0.8747 0.1365; 0.1817 0.6543 0.8184; 0.0617 0.6599 0.5709; 0.1832 0.6576 0.3249; 0.0669 0.6433 0.0735; 0.1247 0.3903 0.8734; 0.1327 0.3925 0.6224; 0.1198 0.4009 0.3737; 0.1288 0.3611 0.1221; 0.1762 0.1555 0.8251; 0.0564 0.1739 0.5369; 0.1866 0.1611 0.3097"}}, "notes_on_the_results": {"doubts": ["In every method the tetragonal cell has distorted with the cell's own period, and only 26 to 29% of the Hf and Zr that could have eight bonds keep them. That can halve its permittivity."]}, "run_times": ["one phase's search with PET-MAD, and its r²SCAN+rVV10 relaxations in our DFT code, 3 runs (95 atoms): 402 to 1,576 s each on 4 vCPUs (AMD EPYC).", "one phase's search with PET-MAD, and its r²SCAN+rVV10 relaxations in our DFT code, 3 runs (95 atoms): 606 to 2,092 s each on 8 vCPUs (AMD EPYC).", "one phase's r²SCAN+rVV10 relaxations in our DFT code as a clamped film, with starts and steps from PET-MAD, 3 runs (95 atoms): 153 to 1,174 s each on 8 vCPUs (Intel Xeon).", "r²SCAN+rVV10 relaxations and responses to fields and strains, for 2 phases, in our DFT code (95 atoms): 2,458 s on 16 vCPUs (AMD EPYC).", "the phases relaxed again in r²SCAN, in our DFT code, with steps from PET-MAD (95 atoms): 219 s on 8 vCPUs (Intel Xeon).", "r²SCAN relaxations and responses to fields and strains, for 2 phases, in our DFT code (95 atoms): 2,041 s on 16 vCPUs (Intel Xeon).", "the phases relaxed again in PBEsol, in our DFT code, with steps from PET-MAD (95 atoms): 144 s on 8 vCPUs (AMD EPYC).", "PBEsol relaxations and responses to fields and strains, for 2 phases, in our DFT code (95 atoms): 868 s on 16 vCPUs (AMD EPYC).", "the phases relaxed again in LDA, in our DFT code, with steps from PET-MAD (95 atoms): 394 s on 8 vCPUs (Intel Xeon).", "LDA relaxations and responses to fields and strains, for 2 phases, in our DFT code (95 atoms): 2,471 s on 16 vCPUs (Intel Xeon Platinum 8259CL).", "HSE06 single points in our DFT code, with a search for lower electronic states (95 atoms): 975 s on 16 vCPUs (Intel Xeon 6975P-C)."]}